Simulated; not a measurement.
{"formula": "MgPd3", "space_group": "I4/mmm", "property": "surface energy and work function", "of": {"face": "(0 0 1)", "terminations": ["MgPd, with 2 Pd at 1.96 Å beneath it as cut", "2 Pd, with MgPd at 1.98 Å beneath it as cut"]}, "method": {"name": "r²SCAN on a slab", "program": "dft", "known_error": "In our r²SCAN tests, work functions were 0.2 eV too low on average and up to 0.7 (37 faces of 16 crystals), and five elements' mean surface energies within 21% of measurement; compounds' are untested."}, "notes": ["The surface stress is rough: in our test on one face of a metal, it went from 0.8 to 1.9 N/m with the mesh and the thickness.", "The cut breaks 25.9 Mg–Pd (2.80 Å) and 25.9 Pd–Pd (2.78 Å) bonds per nm², for the two new faces together.", "The slab's two sides differ, so its energy and stress are their means, and any pair of numbers is in the order of the terminations.", "The slab is bare and stoichiometric. A learned potential (PET-OMat) chose its cut and starting positions, from which r²SCAN relaxed it, with its middle held. A reconstruction may have been missed, and no other thickness was tried."], "structure": {"cell": {"a": 3.93, "c": 15.742}, "sites": [["Mg", "4e", 0, 0, 0.1234], ["Pd", "4c", 0, 0.5, 0], ["Pd", "4d", 0, 0.5, 0.25], ["Pd", "4e", 0, 0, 0.3746]], "relaxed_in": "r²SCAN", "starting_structure": "a calculated one from the Materials Project", "slab": {"atoms": 16, "thickness_A": 15.7, "surface_cell": {"a": 3.93, "b": 3.93, "gamma": 90.0}}}, "values": {"mean_surface_energy_J_per_m2": 1.6, "work_function_eV": [4.38, 4.93], "mean_tensile_surface_stress_averaged_over_directions_N_per_m": 2.0, "outer_atoms_move_out_from_slab_middle_A": [{"Pd": -0.02, "Mg": 0.03}, {"Pd": -0.06}]}, "ground_state": {"method": "r²SCAN", "program": "dft", "energy_above_hull_meV_per_atom": 0, "magnetic_order": "none"}, "notes_on_the_results": {"notes": ["Another cut of this face gives 1.6 J/m², as the mean of its two sides."]}, "run_times": {"this_property": ["The learned potential PET-OMat, first guess at the structure, which DFT may not use (8 atoms): 10 s on 4 vCPUs (AMD EPYC).", "The learned potential PET-OMat, screening and relaxations of candidate slabs, 3 runs (at most 112 atoms): from 37 s (1 face) to 1.8 min (14 faces) on 16 vCPUs, summing to 3.0 min.", "r²SCAN relaxation in a fixed cell, 5 runs (cell with vacuum): from 15 s (16 atoms, 100 k-points, 5 steps) to 78 s (48 atoms, 25 k-points, 4 steps) on 16 vCPUs (AMD EPYC), summing to 3.7 min.", "r²SCAN single point, 5 runs: from 50 s (8 atoms, 1,740 k-points) to 94 s (24 atoms, 98 k-points, cell with vacuum) on 16 vCPUs (AMD EPYC), summing to 6.3 min.", "r²SCAN single point, 4 runs: from 52 s (16 atoms, 196 k-points, cell with vacuum) to 1.8 min (8 atoms, 1,666 k-points) on 4 vCPUs (AMD EPYC), summing to 4.6 min.", "Together these used 3.8 vCPU-hours.", "These runs were for 5 cuts of its faces together."]}}